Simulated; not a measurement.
{"formula": "BiTi2TaO8", "space_group": "C2/m", "property": "band gap", "method": {"name": "HSE06, without phonons or spin–orbit coupling, but for the values that name the coupling", "program": "dft", "known_error": "In our tests on 25 oxides of early transition metals to which it gave 2 to 4 eV, HSE06 missed the measured gap, mostly an edge of absorption, by 0.4 eV on average, and was usually too wide."}, "notes": ["HSE06's band edges were sought on its k-mesh, at points where the ground state's bands lie at or near their edges, and where its own levels pointed to a narrower gap. So a place that symmetry doesn't fix is usually taken from those bands, and is only rough.", "The change that spin–orbit coupling makes to the gap is from HSE06 made self-consistent with it.", "Coordinates of k are in the reciprocal axes of the conventional cell."], "structure": {"cell": {"a": 7.212, "b": 6.452, "c": 6.64, "beta": 96.25}, "sites": [["Bi", "2a", 0, 0, 0], ["Ti", "4i", 0.4474, 0, 0.7638], ["Ta", "2c", 0, 0, 0.5], ["O", "4i", 0.2749, 0, 0.5401], ["O", "4i", 0.3258, 0, 0.9872], ["O", "8j", -0.0022, 0.2131, 0.2819]], "relaxed_in": "r²SCAN", "starting_structure": "a calculated one from the Alexandria database"}, "values": {"band_gap_eV": 3.42, "gap_type": "indirect", "valence_top_at": "near k = (0.53, 0.02, −0.53)", "conduction_bottom_at": "zone-boundary point k = (0, 0, 0.5)", "least_direct_gap_eV": 3.59, "least_direct_gap_at": "zone-boundary point k = (0.5, 0.5, −0.5)", "band_gap_with_spin_orbit_eV": 3.29, "least_direct_gap_with_spin_orbit_eV": 3.42}, "ground_state": {"method": "r²SCAN", "program": "dft", "energy_above_hull_meV_per_atom": 114, "band_gap_eV": 2.52, "band_gap_with_spin_orbit_eV": 2.45, "magnetic_order": "none"}, "run_times": {"this_property": ["HSE06 single point with band energies, 2 runs (12 atoms): 12 s (30 k-points, bands at 2 k-points) and 18 s (75 k-points, bands at 9 k-points) on 16 vCPUs (AMD EPYC).", "HSE06+SOC single point with band energies (12 atoms, 30 k-points, bands at 2 k-points): 94 s on 16 vCPUs (AMD EPYC).", "Together these used 33 vCPU-minutes."]}}